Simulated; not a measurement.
{"formula": "V2MoCr", "space_group": "R-3m", "property": "magnetic moments under pressure", "method": {"name": "r²SCAN, from cells of slightly less and more volume with the shape and atoms relaxed, at 0 K", "program": "dft", "known_error": "In our tests of r²SCAN on three strongly magnetic metals, the net moment's fall with pressure was within 12% of the measured one in two of them, but three times too small in YFe₂, and in 29 crystals whose d ln m/d ln V was 1 or more, another meta-GGA found no magnetic order in half, and typically differed by a factor of two in the rest."}, "notes": ["The remaining notes are on the crystal's structure and ground state.", "r²SCAN puts the magnetic metals Cr, Fe and Co too low in energy beside many of their compounds, so one that has been made can seem unstable, most of all where that element is among its competing phases.", "r²SCAN can give a metal moments that are too large, or that the real one lacks, and can choose the wrong order."], "structure": {"cell": {"a": 4.18, "c": 10.752}, "sites": [["V", "6c", 0, 0, 0.2499], ["Mo", "3a", 0, 0, 0], ["Cr", "3b", 0, 0, 0.5]], "relaxed_in": "r²SCAN", "starting_structure": "a calculated one from the Alexandria database"}, "values": {"log_moment_slope_with_log_volume": 9.01, "hydrostatic_bulk_modulus_GPa": 144}, "ground_state": {"method": "r²SCAN", "program": "dft", "energy_above_hull_meV_per_atom": 61, "magnetic_order": "antiferromagnetic"}, "notes_on_the_results": {"notes": ["With 2% less and more volume (steps of 0.02 in ln V), and the shape and atoms relaxed, in the same magnetic order, the pressure changes by +2.85 and −2.93 GPa, which is a bulk modulus of 144 GPa. Each 1% of volume changes a by 0.23% and c by 0.55%.", "The integral of the spin density's size, which is 0.82 μB per atom, changes by −19.93% when squeezed and by +16.11% when stretched, so d ln m/d ln V is 9.01.", "The remaining notes are on the crystal's structure and ground state.", "The crystal's relaxation began in space group Fm-3m with 4 atoms in the primitive cell, and didn't keep that symmetry."]}, "run_times": {"this_property": ["r²SCAN relaxation in a fixed cell, 7 runs (8 atoms, 864 k-points, spin-polarised): from 12 s (2 steps) to 24 s (3 steps) on 16 vCPUs (AMD EPYC), summing to 1.8 min."]}}